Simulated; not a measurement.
{"formula": "TaNb3Ir4", "space_group": "Pmma", "property": "plasma frequency and Fermi velocity", "method": {"name": "r²SCAN", "program": "The DFT code and BoltzTraP2 26.3.1", "known_error": "In our tests on 28 metals, its plasma frequencies missed the measured ones by 13% in the median and were mostly too high, most of all in the magnets Fe and FeSn, at 1.7 and 2.6 times the measured."}, "notes": ["BoltzTraP2 interpolated the bands from 14175 irreducible k-points. The sums over the Fermi surface are at 300 K, without spin–orbit coupling. The plasma frequency is Drude's, unscreened. All electrons are taken to have one mean free path λ, which isn't calculated. Correlations that make electrons heavier are left out."], "structure": {"cell": {"a": 9.151, "b": 5.709, "c": 4.86}, "sites": [["Ta", "2a", 0, 0, 0], ["Nb", "2b", 0, 0.5, 0], ["Nb", "2e", 0.25, 0, 0.3715], ["Nb", "2f", 0.25, 0.5, 0.372], ["Ir", "4h", 0, 0.2493, 0.5], ["Ir", "4k", 0.25, 0.249, 0.8641]], "relaxed_in": "r²SCAN", "starting_structure": "a calculated one from the Alexandria database"}, "values": {"plasma_frequency_eV": 5.15, "rms_fermi_velocity_1e5_m_per_s": 4.4, "resistivity_times_mean_free_path_1e-16_ohm_m2": 8.9, "lowest_plasma_frequency_eV": 4.48, "highest_plasma_frequency_eV": 5.95, "resistivity_times_mean_free_path_along_best_axis_1e-16_ohm_m2": 7.05, "resistivity_times_mean_free_path_along_worst_axis_1e-16_ohm_m2": 10.6}, "ground_state": {"method": "r²SCAN", "program": "dft", "energy_above_hull_meV_per_atom": 35, "magnetic_order": "none"}, "notes_on_the_results": {"notes": ["The plasma frequency is 5.95 eV along b, 4.91 along c and 4.48 along a, with a root mean square of 5.15. On their own k-mesh, these sums have 0.83 states per eV and atom at the Fermi level.", "The resistivity times λ is 7.05 × 10⁻¹⁶ Ω m² along b, 9.90 along c and 10.6 along a, with a harmonic mean of 8.90."]}, "run_times": {"this_property": ["r²SCAN single point with band energies, 42 runs (16 atoms, 180 k-points): from 14 s (bands at 378 k-points) to 92 s (bands at 787 k-points) on 16 vCPUs, summing to 33 min.", "BoltzTraP2, band interpolation and Boltzmann transport, 5 runs (16 atoms, 12 bands): from 3 s (69 irreducible k-points) to 34 s (2,520 irreducible k-points) on 4 vCPUs (AMD EPYC), summing to 54 s.", "BoltzTraP2, band interpolation and Boltzmann transport, 2 runs (16 atoms, 12 bands): 2.6 min (6,970 irreducible k-points) and 13 min (14,175 irreducible k-points) on 32 vCPUs (Intel Xeon).", "Together these used 17 vCPU-hours."]}}